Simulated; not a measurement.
{"formula": "NiFe2Cl8", "space_group": "C2/m", "property": "orbital make-up of the electronic states", "method": {"name": "r²SCAN+U+rVV10 (U = 2.4 eV on Ni and 2.5 eV on Fe), with Löwdin's projections of the states", "program": "our DFT code", "known_error": "In our tests on eleven compounds of Cr to Ni, VASP's U, which acts on other orbitals than our DFT code's, gave the d states 1 to 9 points more of the valence edge, in one made the lowest empty state another band's, and moved the d states' centre up by up to 0.4 eV and the anion's p down by up to 0.6 in the five where those were compared, while another choice of orbitals often changes a share by 10 to 60% of itself."}, "notes": ["Our DFT code projects the states on free atoms' orbitals, made orthogonal by Löwdin's method, and our own script averages over energy, so counts and shares are approximate.", "A shell's centre is the mean energy of the middle 80% of its filled states, over all its element's atoms, and its marks are the means around their 10% and 90% points. Its count includes its share of the bonds, so a formally empty shell has one too.", "Energies are from the valence-band top, and states are counted down to −12 eV, or −17 for Cl 3p. A shell may have gaps between its marks, so its centre is a mean and needn't be a level. Weight in a distant band can pull a mark far out, and the centre too.", "The U lowers the filled states of the shell that it acts on and raises the empty ones, so these figures depend on its size.", "The shares of the highest filled and the lowest empty state are means over any states that are degenerate with them. Those within 0.3 eV can differ, since a flatter band nearby can outweigh that state.", "The rest of the states lies in shells that aren't named, such as most elements' outer s, or in no orbital, as between the atoms. Most metals' empty p shells aren't projected on, so their neighbours' counts and shares take in part of that weight.", "The remaining notes are on the crystal's structure and ground state.", "In our tests on five chlorides and bromides, the gap in r²SCAN with a U was up to 1.5 eV too narrow.", "r²SCAN+U+rVV10 can choose the wrong magnetic order, or give one to a crystal that really has none."], "caution": "The crystal's structure or ground state is in some doubt; see the notes after the results.", "values": {"filled_shells": {"Ni 3d": {"electrons_per_atom": 8.3, "centre_eV": -3.02, "lower_mark_eV": -4.9, "upper_mark_eV": -1.2}, "Fe 3d": {"electrons_per_atom": 5.8, "centre_eV": -5.25, "lower_mark_eV": -6.1, "upper_mark_eV": -1.3}, "Cl 3p": {"electrons_per_atom": 5.5, "centre_eV": -1.62, "lower_mark_eV": -3.7, "upper_mark_eV": -0.3}}, "shares_within_0.3_eV_of_the_valence_band_top_percent": {"Cl 3p": 92, "Fe 3d": 4, "Ni 3d": 3, "the rest": 1}, "shares_within_0.3_eV_of_the_conduction_band_bottom_percent": {"Fe 3d": 80, "Cl 3p": 17, "the rest": 3}, "shares_of_the_highest_filled_state_percent": {"Cl 3p": 91, "Ni 3d": 5, "Fe 3d": 3}, "shares_of_the_lowest_empty_state_percent": {"Fe 3d": 90, "Cl 3p": 4, "the rest": 5}}, "structure": {"cell": {"a": 12.577, "b": 7.336, "c": 5.904, "beta": 92.79}, "sites": [["Ni", "2a", 0, 0, 0], ["Fe", "4i", 0.1713, 0, 0.6183], ["Cl", "4i", 0.1626, 0, 0.2403], ["Cl", "4i", 0.337, 0, 0.7234], ["Cl", "8j", 0.0799, 0.2289, 0.7688]], "relaxed_in": "r²SCAN+U+rVV10 (U = 2.4 eV on Ni and 2.5 eV on Fe)", "starting_structure": "a calculated one from the Alexandria database"}, "ground_state": {"method": "r²SCAN+U+rVV10", "program": "our DFT code", "energy_above_hull_meV_per_atom": 70, "magnetic_order": "antiferromagnetic"}, "notes_on_the_results": {"notes": ["The remaining notes are on the crystal's structure and ground state.", "The crystal's relaxation moved far from the starting structure."]}, "run_times": {"this_property": ["Our DFT code, r²SCAN+U+rVV10 single point with density of states (22 atoms, 60 k-points, 400-point k-mesh for the density of states, spin-polarised): 5.0 min on 16 vCPUs (Intel Xeon)."]}}